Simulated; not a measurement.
{"formula": "Co2S3", "space_group": "P-31c", "property": "magnetocrystalline anisotropy and orbital moments", "method": {"name": "r²SCAN with spin–orbit coupling, in the projected form, by second variation, summed by tetrahedra", "program": "dft", "known_error": "On 20 ferromagnetic metals in our tests, given their measured structures and orders, it had the measured easy direction for 16 and the anisotropy constant within a factor of two for 10, but another order can reverse its sign. r²SCAN has no unique form for spins that can tilt. On 60 random magnets with small cells, in the DFT code but with smearing, older PAW data and coarser k-meshes, the spin–orbit part in its multicollinear form, which we trust less, differed from the projected form's by a median of 21%, and had the other sign for 6. In the projected form, second variation came within 10% of self-consistent runs for 56 of the 58 of those that had both."}, "notes": ["The anisotropy is for 0 K, and includes the dipolar energy. We haven't tested the orbital moments against measurements.", "The remaining notes are on the crystal's structure and ground state.", "Without a U, r²SCAN can turn an insulating sulfide or selenide with moments into a metal, as r²SCAN did GaV₄S₈ in our tests, though most such metals had no gap in HSE06 either.", "r²SCAN can give a metal moments that are too large, or that the real one lacks, and can choose the wrong order."], "caution": "The crystal's structure or ground state is in some doubt; see the notes after the results.", "values": {"anisotropy_constant_MJ_per_m3": 0.23, "anisotropy_energy_meV_per_magnetic_atom": 0.22, "easy_axis": "c", "direction_is_clear_of_the_k_point_error": true, "orbital_moments_μB": {"spins along c": {"Co2": 0.062, "Co3": 0.002}, "spins along [1 −1 0]": {"Co2": 0.064, "Co3": 0.01}}}, "structure": {"cell": {"a": 5.816, "c": 10.138}, "sites": [["Co", "2b", 0, 0, 0], ["Co", "2c", "1/3", "2/3", 0.25], ["Co", "4f", "1/3", "2/3", 0.5093], ["S", "12i", 0.0078, 0.3374, 0.1131]], "relaxed_in": "r²SCAN", "starting_structure": "a guess, made by putting other elements into a known structure and scaling its cell"}, "ground_state": {"method": "r²SCAN", "program": "dft", "energy_above_hull_meV_per_atom": 56, "magnetic_order": "antiferromagnetic", "kind_of_order_is_decided_in_this_method": false}, "notes_on_the_results": {"notes": ["In the calculated order, spins are parallel out to 5.82 Å, and opposed in all of the Co2–Co2 pairs at 6.08 Å and in all at 8.41 Å. An element's sites are numbered as they come in the structure. The real crystal's pattern can be another.", "Spin–orbit coupling is added to the collinear state by second variation. In r²SCAN the spin moments within atomic spheres are Co2 ±1.95, Co3 ±0.09 μB.", "The easy axis is c. Spins at right angles to it, along [1 −1 0], cost 0.217 meV per magnetic atom more, so K = 0.235 MJ/m³, to within about 0.024 from the k-points and how they are summed.", "In meV per magnetic atom, the energy along [1 −1 0] less that along c is made of +0.222 from spin–orbit coupling in second variation with smearing, +0.008 from removing the smearing and −0.013 from the dipolar fields between the atoms (without a sample's shape). Half the change in each element's spin–orbit energy is Co +0.217, S −0.005. That splits what two elements cause together equally between them, and would add up to the first part if second order were exact.", "Orbital moments are means over a site's atoms, projected on orthogonalised (Löwdin) atomic orbitals, in second variation, and positive where parallel to the atom's spin.", "The dipolar part is summed over the spin density of the run without spin–orbit coupling. It leaves out each atom's field on itself, taking an atom to be all the points that lie nearest to it. With touching spheres as the atoms, it would be −0.012 meV per magnetic atom, in place of −0.013.", "In its projected form, r²SCAN sees the spin density only along the direction that is being tested, so a tilt of the spins away from that direction has no exchange field.", "The finest k-mesh has 1,568 points. The directions' energies are summed on it by tetrahedra, which have no smearing but converge more slowly with the k-mesh. The density, the spin and orbital moments and the elements' shares have a Gaussian smearing of 0.1 eV. The PAW data and the cutoff, of 561 eV, are the defaults of the DFT code.", "The remaining notes are on the crystal's structure and ground state.", "Another structure of this formula, one from the Materials Project in space group R-3c, lies 32 meV per atom below the crystal.", "The magnetic order is undecided, since the lowest states are too close to rank with confidence."]}, "run_times": {"this_property": ["r²SCAN single point (20 atoms, 196 k-points, spin-polarised): 38 s on 8 vCPUs (Intel Xeon).", "NumPy and SciPy, dipolar sum over the spin density: 9 s on 8 vCPUs (Intel Xeon).", "r²SCAN single point with force-theorem magnetic anisotropy, continued from the converged state (20 atoms, 196 k-points, 1,568-point k-mesh for the non-self-consistent bands, spin-polarised): 6.5 min on 8 vCPUs (Intel Xeon).", "Together these used 58 vCPU-minutes."]}}